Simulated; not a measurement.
{"formula": "U2Co3Ge", "space_group": "P6_3/mmc", "property": "magnetic ground state among collinear orders", "method": {"name": "r²SCAN", "program": "dft", "known_error": "On compounds of Ce, Yb and the actinides in our tests, it told rightly whether a magnet has a net moment or is an antiferromagnet in 29 of 41, and gave moments to 30 of 43 that have no magnetic order."}, "notes": ["The moments are spins alone, and a site's is that within a sphere whose radius is about 0.4 of its atom's shortest bond.", "The values with spin–orbit coupling rest on a further run, with no atom moved and the spins started along c. All the others leave it out.", "A partly filled 5f shell has several states in r²SCAN, and a calculation can end in one that is up to 0.1 eV per atom above the lowest, with another gap and another ranking of the magnetic orders. In our tests, r²SCAN's volumes for metals with moments on uranium ran from 4% too small to 7% too large.", "The moments on uranium are the spins alone, without the orbital moment, which opposes the spin and is usually as large or larger. The real moments on uranium, and their order, may be quite different, and in many such metals they vanish.", "DFT can miss strong correlation in the 5f bands of uranium, so the real states at the Fermi level may be quite different.", "r²SCAN can give a metal moments that are too large, or that the real one lacks, and can choose the wrong order."], "caution": "Some of these results are doubtful; see the notes after them.", "structure": {"cell": {"a": 5.196, "c": 7.469}, "sites": [["U", "4f", "1/3", "2/3", 0.0751], ["Co", "6h", 0.8289, 0.6578, 0.25], ["Ge", "2a", 0, 0, 0]], "relaxed_in": "r²SCAN", "starting_structure": "a calculated one from the Materials Project"}, "values": {"magnetic_order": "antiferromagnetic", "kind_of_order_is_decided_in_this_method": false, "net_moment_μB_per_formula_unit": 0.0, "site_moments_μB": {"U": [1.01, -1.01], "Co": [0.53, -0.53]}, "with_spin_orbit": {"sizes_of_spin_moments_μB": {"U": 0.82, "Co": 0.58}}, "without_it_on_the_same_k_points": {"sizes_of_spin_moments_μB": {"U": 1.01, "Co": 0.54}}, "list_of_orders": [{"order": "Co opposed to U (spins opposed in none of the Co–Co pairs at 2.65 Å, all of the Co–U pairs at 2.79 Å, all at 2.94 Å and none of the Co–Co pairs at 4.08 Å) (1.4 μB on U and 0.7 μB on Co)", "energy_meV_per_magnetic_atom": 0}, {"order": "spins opposed in none of the Co–Co pairs at 2.65 Å, half of the Co–U pairs at 2.79 Å, half at 2.94 Å and all of the Co–Co pairs at 4.08 Å", "energy_meV_per_magnetic_atom": 8.0}, {"order": "the ground state's order (spins opposed in none of the Co–Co pairs at 2.65 Å, all of the Co–U pairs at 2.79 Å, none at 2.94 Å and all of the Co–Co pairs at 4.08 Å)", "energy_meV_per_magnetic_atom": 8.3}]}, "measured": ["Measurements find no magnetic order, down to 2 K, by SQUID magnetometry, on a polycrystal (Soudé et al., Journal of Alloys and Compounds, 2011)."], "ground_state": {"method": "r²SCAN", "program": "dft", "energy_above_hull_meV_per_atom": 0}, "notes_on_the_results": {"notes": ["By their coarse meshes of k-points, the list's energies can be several meV off.", "The magnetic order is undecided, since the lowest states are too close to rank with confidence. One of them has a net moment of 0.7 μB per formula unit, and the values are for another. Spins are parallel out to 2.67 Å, and opposed in all of the Co–U pairs at 2.83 Å and in none at 2.91 Å. The spins form (001) layers 1.1 to 1.3 Å apart, three up and three down.", "This is the lowest state found from 63 collinear starts. The list's distances and energies, per U or Co atom, are from rougher runs with fewer k-points, on the structure relaxed from parallel spins. With the two compared states relaxed and with the full k-points, this state lies 12.6 meV per U or Co atom below the state that parallel spins led to. The order that is lowest in the list ends 12.6 meV per U or Co atom above this one. Some spins of a parallel start turned over by themselves, so there is no relaxed parallel state to compare with. The list leaves out further states, from +8.5 up.", "This order ends lower than in the list, after a relaxation that strains the crystal by up to 1.1% and shifts atoms by up to 0.08 Å."]}}